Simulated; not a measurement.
{"formula": "BaSr(O2)2", "space_group": "C2/m", "property": "Seebeck coefficient against doping and temperature", "of": {"carriers": "electrons"}, "method": {"name": "Boltzmann equation at a constant relaxation time, on HSE06's bands with spin–orbit coupling, as our own script fitted them to its levels and r²SCAN's", "program": "The DFT code and BoltzTraP2 26.3.1"}, "notes": ["BoltzTraP2 interpolated the bands from 512 k-points that symmetry leaves distinct, and misses further points near the edges by about 1 meV.", "Each mass is that of one parabolic band with as many electrons and the same conductivity or Seebeck coefficient.", "The values without an axis are for grains of all orientations side by side. In so low a symmetry the axes are the conductivity's principal ones, which are found anew at each doping and temperature.", "While one sign of carrier conducts, the coefficient depends on how the relaxation time changes with energy, and not on its length. The second set of values has scattering in proportion to the density of states, which in doped crystals missed measurements by more, nearly always falling short, and sometimes had the wrong sign.", "Doping only moves the Fermi level in the static crystal's bands, which is crude at 10²¹ per cm³. Phonon drag and polarons are left out, and whether the crystal can be so doped or so heated isn't calculated.", "The remaining notes are on the crystal's structure and ground state.", "The gap in r²SCAN is typically 20 to 30% too narrow, by our tests."], "caution": "Some of these results are doubtful; see the notes after them.", "structure": {"cell": {"a": 6.689, "b": 5.196, "c": 5.378, "beta": 91.02}, "sites": [["Ba", "2a", 0, 0, 0], ["Sr", "2d", 0, 0.5, 0.5], ["O", "4i", 0.1111, 0, 0.4974], ["O", "4i", 0.3957, 0, 0.044]], "relaxed_in": "r²SCAN", "starting_structure": "a calculated one from the Open Quantum Materials Database"}, "values": {"net_doping_per_cm3": [1e+18, 1e+19, 1e+20, 1e+21], "seebeck_coefficient_microvolt_per_K": {"300 K": [-489, -293, -119, -72], "600 K": [-601, -404, -224, -120], "900 K": [-691, -494, -305, -157]}, "seebeck_coefficient_with_scattering_by_density_of_states_microvolt_per_K": {"300 K": [-445, -252, -88, -13], "600 K": [-528, -331, -143, -33], "900 K": [-584, -386, -194, -64]}, "seebeck_coefficient_by_axis_microvolt_per_K": {"best conducting": {"300 K": [-487, -291, -116, -111], "600 K": [-580, -388, -203, -169], "900 K": [-656, -459, -269, -205]}, "second": {"300 K": [-488, -292, -117, -52], "600 K": [-585, -383, -196, -90], "900 K": [-646, -448, -258, -122]}, "third": {"300 K": [-503, -308, -144, -40], "600 K": [-722, -527, -351, -78], "900 K": [-812, -614, -415, -113]}}, "conductivity_over_relaxation_time_1e18_per_ohm_m_s": {"300 K": [0.039, 0.39, 3.9, 43], "600 K": [0.04, 0.4, 4.0, 42], "900 K": [0.04, 0.4, 4.0, 40]}, "conductivity_over_relaxation_time_by_axis_1e18_per_ohm_m_s": {"best conducting": {"300 K": [0.054, 0.54, 5.4, 49], "600 K": [0.051, 0.51, 5.1, 52], "900 K": [0.046, 0.46, 4.5, 54]}, "second": {"300 K": [0.053, 0.53, 5.3, 42], "600 K": [0.051, 0.51, 5.0, 39], "900 K": [0.045, 0.44, 4.3, 35]}, "third": {"300 K": [0.0096, 0.097, 1.1, 37], "600 K": [0.016, 0.16, 1.9, 34], "900 K": [0.03, 0.3, 3.3, 31]}}, "fermi_level_above_the_conduction_band_bottom_eV": {"300 K": [-0.08, -0.02, 0.08, 0.29], "600 K": [-0.22, -0.1, 0.04, 0.27], "900 K": [-0.39, -0.21, -0.02, 0.24]}, "conductivity_mass_in_electron_masses": {"300 K": [0.73, 0.73, 0.72, 0.66], "600 K": [0.71, 0.71, 0.7, 0.68], "900 K": [0.7, 0.7, 0.7, 0.7]}, "seebeck_mass_in_electron_masses": {"300 K": [0.96, 0.96, 0.96, 2.5], "600 K": [1.2, 1.2, 1.3, 2.2], "900 K": [1.5, 1.5, 1.6, 2.2]}, "highest_power_factor_over_relaxation_time_1e10_W_per_m_K2_s": {"300 K": 22, "600 K": 59, "900 K": 99}, "doping_at_that_power_factor_per_cm3": {"300 K": 1e+21, "600 K": 1e+21, "900 K": 1e+21}, "seebeck_coefficient_at_that_power_factor_microvolt_per_K": {"300 K": -72, "600 K": -120, "900 K": -157}, "with_a_coefficient_of_at_least_100_microvolt_per_K": {"highest_power_factor_over_relaxation_time_1e10_W_per_m_K2_s": {"300 K": 5.5}, "doping_at_that_power_factor_per_cm3": {"300 K": 1e+20}, "seebeck_coefficient_at_that_power_factor_microvolt_per_K": {"300 K": -119}}, "gap_of_these_bands_eV": 4.71}, "ground_state": {"method": "r²SCAN", "program": "dft", "energy_above_hull_meV_per_atom": 37, "magnetic_order": "none"}, "notes_on_the_results": {"notes": ["The bands are r²SCAN's, corrected by a fit to HSE06's own levels at 92 k-points. Near the edges the fit misses a point that is left out of it by about 8 meV, on average.", "The bands have a gap of 4.71 eV, against a gap of 3.50 eV in r²SCAN with spin–orbit coupling.", "Within 0.3 eV of their bottom, the conduction bands have minima at the zone-boundary point k = (1, 0, 0) (one valley) and at the zone-boundary point k = (0.5, 0.5, −0.5) (2 valleys, 0.21 eV higher). Here k is in the reciprocal axes of the conventional cell. Valleys with a barrier of under 15 meV between them count as one.", "The highest power factor is sought among the dopings of 10¹⁷ to 10²¹ per cm³ that give the coefficient the carriers' own sign, and leave the Fermi level within 0.5 eV of the gap. At 300, 600 and 900 K it is still rising at one of those limits. At 300 K its coefficient is under 100 μV/K in size, so the carriers' own conduction of heat would leave a poor thermoelectric."], "on_the_method": {"known_error": "In our only tests with gaps over 1 eV in r²SCAN, on three oxides and TiCoSb, whose gaps reach 2.2 eV, it fell short of all 14 measured coefficients, typically by a third."}}, "run_times": {"this_property": ["r²SCAN+SOC single point with band energies, 6 runs (6 atoms, 108 k-points): from 11 s (bands at 88 k-points) to 19 s (bands at 270 k-points) on 16 vCPUs (AMD EPYC), summing to 87 s.", "r²SCAN+SOC single point with band energies (6 atoms, 108 k-points, bands at 24 k-points): 17 s on 4 vCPUs (AMD EPYC).", "Gaussian-process model of a hybrid's correction to the bands, 4 runs: 2 to 3 s each on 4 vCPUs (Intel Xeon), summing to 11 s.", "HSE06+SOC single point with band energies, 3 runs (6 atoms, 75 k-points, light settings): from 32 s (bands at 20 k-points) to 60 s (bands at 28 k-points) on 16 vCPUs (AMD EPYC), summing to 2.5 min.", "BoltzTraP2, band interpolation and Boltzmann transport (6 atoms, 7 bands, 512 irreducible k-points): 9 s on 4 vCPUs (Intel Xeon).", "BoltzTraP2, band interpolation and search for valleys (6 atoms, 7 bands, 512 irreducible k-points): 6 s on 4 vCPUs (Intel Xeon).", "Together these used 66 vCPU-minutes."]}}